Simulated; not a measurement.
{"formula": "Ti2V4In3C3", "space_group": "C2/c", "property": "orbital make-up of the electronic states", "method": {"name": "r²SCAN, with Löwdin's projections of the states", "program": "our DFT code", "known_error": "In our tests on 61 crystals, our DFT code and VASP agreed within 0.05 eV on a centre and 1 point on a share nine times in ten, but another choice of orbitals often changes a share by 10 to 60% of itself, and typically moves a centre by 0.1 eV, or by 0.3 for an early metal's d and 0.7 for a metal's p."}, "notes": ["Our DFT code projects the states on free atoms' orbitals, made orthogonal by Löwdin's method, and our own script averages over energy, so counts and shares are approximate.", "A shell's centre is the mean energy of the middle 80% of its filled states, over all its element's atoms, and its marks are the means around their 10% and 90% points. Its count includes its share of the bonds, so a formally empty shell has one too.", "Energies are from the Fermi level, and states are counted down to −17 eV. A shell may have gaps between its marks, so its centre is a mean and needn't be a level. Weight in a distant band can pull a mark far out, and the centre too.", "Densities of states are of both spins, and are converged to about 5%, except beside narrow peaks and in dips. Those at the Fermi level are averaged over about 0.1 eV, so beside a steep edge they take in its tail.", "The rest of the states lies in shells that aren't named, such as most elements' outer s, or in no orbital, as between the atoms. Most metals' empty p shells aren't projected on, so their neighbours' counts and shares take in part of that weight.", "These states are calculated without spin–orbit coupling, which would split In 5p."], "structure": {"cell": {"a": 9.185, "b": 5.308, "c": 13.97, "beta": 102.71}, "sites": [["Ti", "8f", 0.0538, 0.082, 0.9167], ["V", "8f", 0.1077, 0.4132, 0.0739], ["V", "8f", 0.2272, 0.4184, 0.4262], ["In", "4e", 0, 0.5698, 0.25], ["In", "8f", 0.174, 0.0904, 0.2511], ["C", "4c", 0.25, 0.25, 0], ["C", "8f", 0.0846, 0.2533, 0.5]], "relaxed_in": "r²SCAN", "starting_structure": "a calculated one from the Open Quantum Materials Database"}, "values": {"filled_shells": {"Ti 3d": {"electrons_per_atom": 2.9, "centre_eV": -2.58, "lower_mark_eV": -6.9, "upper_mark_eV": -0.5}, "V 3d": {"electrons_per_atom": 3.9, "centre_eV": -2.46, "lower_mark_eV": -6.1, "upper_mark_eV": -0.4}, "In 5s": {"electrons_per_atom": 1.1, "centre_eV": -5.99, "lower_mark_eV": -9.3, "upper_mark_eV": -2.4}, "In 5p": {"electrons_per_atom": 2.3, "centre_eV": -3.46, "lower_mark_eV": null, "upper_mark_eV": -1.3}, "C 2p": {"electrons_per_atom": 3.3, "centre_eV": -4.32, "lower_mark_eV": -5.7, "upper_mark_eV": -3.3}}, "states_at_the_fermi_level_per_eV_per_atom": 0.59, "mean_states_per_eV_per_atom_in_ranges_from_the_fermi_level": {"−1.5 to 0 eV": 0.46, "−0.3 to 0 eV": 0.56, "0 to 0.3 eV": 0.72, "0 to 1.5 eV": 0.77}, "shares_at_the_fermi_level_percent": {"V 3d": 69, "Ti 3d": 20, "In 5p": 6, "C 2p": 2, "In 5s": 1, "the rest": 3}, "states_at_the_fermi_level_per_eV_per_atom_of_its_element": {"Ti 3d": 0.7, "V 3d": 1.22, "In 5s": 0.015, "In 5p": 0.14, "C 2p": 0.042}}, "ground_state": {"method": "r²SCAN", "program": "our DFT code", "energy_above_hull_meV_per_atom": 1, "magnetic_order": "none"}, "notes_on_the_results": {"notes": ["Part of In 5p lies far down, among the s bands, which pull its lower mark down to −7.9 eV, so that isn't given as a value.", "Within 1.5 eV of the Fermi level the density of states, per eV and atom and averaged over about 0.1 eV, is highest (1.05) at the upper end of that range. Within 1.5 eV of the Fermi level it is lowest (0.32) at −0.55 eV."]}, "run_times": {"this_property": ["Our DFT code, r²SCAN single point with density of states (24 atoms, 8×8×8 k-mesh, 15×15×15 k-mesh for the density of states): 8.8 min on 16 vCPUs (Intel Xeon)."]}}